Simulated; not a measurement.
{"formula": "CaZr(AsO4)2", "space_group": "I-4m2", "property": "phonon spectrum", "method": {"name": "harmonic phonons by finite displacements in r²SCAN", "program": "The DFT code for the forces and phonopy 4.13 for the interpolation, with our own scripts for the force constants and sums", "known_error": "In our tests of r²SCAN on insulators without moments, the highest optical frequency at Γ, without any longitudinal shift, was typically 1.3% from the measured one (91 crystals) and the entropy at 298 K 1.2% (62), with nine in ten within about 6 and 4%, but one soft polar mode was 30% too low."}, "notes": ["The force constants are from frozen waves at 4 distinct wavevectors, on a superlattice that is at least 11 Å across.", "The LO–TO splitting is from Born charges and ε∞ found by perturbation theory with r²SCAN.", "The optical frequencies at Γ are without the shift of the longitudinal modes.", "The sums over the modes are given whether or not the crystal survives to each temperature, and leave out anharmonicity and thermal expansion.", "An instability between the calculated wavevectors could be missed, as could a weak one to a uniform strain.", "The Debye temperature is that of a Debye spectrum with the same mean frequency, and can lie far from the usual one, which rests on the sound waves.", "The dispersion's lines are in the reciprocal axes of the conventional cell, and run from Γ up to the wave that doubles the primitive cell. A point with * is interpolated, which is least sure for the lowest branches, and can make a real mode imaginary. At ζ = 0 the longitudinal modes have their shift for that direction.", "Wavevectors q are in the reciprocal axes of the conventional cell.", "The remaining notes are on the crystal's structure and ground state.", "The gap in r²SCAN is typically 20 to 30% too narrow, by our tests."], "structure": {"cell": {"a": 6.945, "c": 6.153}, "sites": [["Ca", "2a", 0, 0, 0], ["Zr", "2c", 0, 0.5, 0.25], ["As", "2b", 0, 0, 0.5], ["As", "2d", 0, 0.5, 0.75], ["O", "8i", 0.1916, 0, 0.6693], ["O", "8i", 0.3234, 0, 0.0622]], "relaxed_in": "r²SCAN", "starting_structure": "a calculated one, made by putting other elements into a structure from the Materials Project or the Crystallography Open Database and relaxing it with the learned potential PET-OMat"}, "values": {"has_imaginary_modes": false, "highest_frequency_cm-1": 960, "optical_frequencies_at_gamma_cm-1": [80, 136, 136, 182, 182, 190, 215, 216, 216, 217, 257, 293, 293, 317, 317, 317, 342, 342, 350, 388, 438, 438, 439, 507, 511, 767, 767, 803, 834, 834, 874, 896, 913], "highest_longitudinal_frequency_at_gamma_cm-1": 955, "frequencies_at_zone_boundary_cm-1": {"q = (0, 0, 1)": [70, 70, 132, 153, 164, 164, 173, 176, 176, 208, 218, 218, 257, 262, 294, 294, 298, 299, 299, 319, 355, 355, 411, 448, 448, 461, 492, 507, 767, 767, 840, 840, 868, 879, 896, 933], "q = (1/2, 0, 1/2)": [96, 113, 120, 126, 135, 148, 178, 198, 216, 225, 233, 241, 246, 271, 281, 291, 298, 304, 313, 334, 362, 372, 389, 418, 421, 472, 497, 548, 769, 789, 825, 834, 856, 873, 891, 953], "q = (1/2, 1/2, 0)": [102, 126, 132, 137, 159, 168, 175, 183, 198, 209, 228, 235, 238, 255, 265, 266, 283, 296, 318, 322, 373, 379, 418, 423, 431, 476, 495, 515, 774, 795, 836, 862, 878, 889, 891, 915]}, "dispersion_cm-1": {"(ζ, 0, 0)": {"ζ = 0": [0, 0, 0, 80, 136, 136, 182, 183, 190, 215, 216, 217, 257, 267, 293, 294, 317, 317, 324, 342, 350, 388, 406, 438, 439, 439, 507, 511, 767, 803, 829, 834, 874, 896, 901, 913], "ζ = 1/2*": [50, 89, 126, 137, 153, 159, 167, 190, 195, 210, 222, 235, 241, 250, 265, 284, 291, 313, 319, 321, 355, 383, 412, 430, 445, 466, 497, 513, 769, 790, 837, 848, 872, 888, 893, 924], "ζ = 1": [70, 70, 132, 153, 164, 164, 173, 176, 176, 208, 218, 218, 257, 262, 294, 294, 298, 299, 299, 319, 355, 355, 411, 448, 448, 461, 492, 507, 767, 767, 840, 840, 868, 879, 896, 933]}, "(ζ, ζ, 0)": {"ζ = 0": [0, 0, 0, 80, 136, 136, 182, 183, 190, 215, 216, 217, 257, 267, 293, 294, 317, 317, 324, 342, 350, 388, 406, 438, 439, 439, 507, 511, 767, 803, 829, 834, 874, 896, 901, 913], "ζ = 1/4*": [65, 77, 100, 105, 144, 157, 168, 196, 197, 204, 221, 225, 254, 260, 274, 277, 308, 308, 319, 337, 351, 403, 407, 413, 437, 465, 501, 513, 770, 799, 836, 843, 875, 892, 900, 914], "ζ = 1/2": [102, 126, 132, 137, 159, 168, 175, 183, 198, 209, 228, 235, 238, 255, 265, 266, 283, 296, 318, 322, 373, 379, 418, 423, 431, 476, 495, 515, 774, 795, 836, 862, 878, 889, 891, 915]}, "(0, 0, ζ)": {"ζ = 0": [0, 0, 0, 80, 136, 136, 182, 182, 192, 215, 216, 216, 217, 291, 293, 293, 317, 317, 342, 342, 350, 385, 388, 438, 438, 477, 507, 546, 767, 767, 834, 834, 853, 874, 896, 956], "ζ = 1/2*": [86, 86, 115, 115, 119, 146, 146, 192, 214, 216, 240, 240, 241, 265, 297, 299, 299, 327, 327, 330, 359, 359, 396, 419, 419, 467, 501, 551, 767, 767, 834, 834, 841, 875, 890, 959], "ζ = 1": [70, 70, 132, 153, 164, 164, 173, 176, 176, 208, 218, 218, 257, 262, 294, 294, 298, 299, 299, 319, 355, 355, 411, 448, 448, 461, 492, 507, 767, 767, 840, 840, 868, 879, 896, 933]}}, "density_of_states": {"bin_width_cm-1": 50, "percent_of_modes": [0, 3, 10, 10, 12, 11, 9, 6, 7, 5, 3, 0, 0, 0, 0, 6, 5, 9, 2, 1]}, "mean_frequency_cm-1": 405, "mean_frequency_by_element_cm-1": {"Ca": 268, "Zr": 209, "As": 338, "O": 464}, "debye_temperature_of_the_mean_frequency_K": 778, "widest_gap_cm-1": 213, "branch_groups": [{"branches": 28, "range_cm-1": [0, 554], "kinetic_energy_percent": {"O": 61, "As": 18, "Ca": 11, "Zr": 11}}, {"branches": 2, "range_cm-1": [767, 803], "kinetic_energy_percent": {"O": 81, "As": 19}}, {"branches": 5, "range_cm-1": [820, 902], "kinetic_energy_percent": {"O": 90}}, {"branches": 1, "range_cm-1": [913, 960], "kinetic_energy_percent": {"O": 82, "As": 18}}], "zero_point_energy_meV_per_atom": 75.4, "vibrational_free_energy_meV_per_atom": {"50 K": 75, "100 K": 74, "200 K": 66, "298 K": 51, "600 K": -29, "1000 K": -190}, "vibrational_entropy_J_per_K_mol_atoms": {"50 K": 0.8, "100 K": 3.9, "200 K": 11.4, "298 K": 17.9, "600 K": 32.3, "1000 K": 44.2}, "isochoric_heat_capacity_J_per_K_mol_atoms": {"50 K": 2.2, "100 K": 7.3, "200 K": 14.3, "298 K": 18.1, "600 K": 22.5, "1000 K": 24.0}, "isochoric_specific_heat_at_298_K_J_per_g_K": 0.53, "mean_on_site_force_constant_N_per_m": {"Ca": 188, "Zr": 287, "As": 790, "O": 272}, "rms_displacement_along_one_axis_at_298_K_Å": {"Ca": 0.07, "Zr": 0.063, "As": 0.062, "O": 0.09}, "rms_displacement_along_one_axis_at_0_K_Å": {"Ca": 0.043, "Zr": 0.033, "As": 0.033, "O": 0.058}, "rms_displacement_by_axis_at_298_K_Å": {"Ca": {"c": 0.065, "perpendicular to c": 0.072}, "Zr": {"c": 0.054, "perpendicular to c": 0.067}, "As": {"c": 0.052, "perpendicular to c": 0.066}, "O": {"c": 0.076, "perpendicular to c": 0.097}}}, "ground_state": {"method": "r²SCAN", "program": "dft", "energy_above_hull_meV_per_atom": 9, "magnetic_order": "none"}, "notes_on_the_results": {"notes": ["The zone's boundary is listed only where a wave doubles the cell. The softest mode there has 37% of its kinetic energy on As, 26% on O, 24% on Zr and 13% on Ca, and moves the atoms mostly perpendicular to c."]}, "run_times": {"this_property": ["r²SCAN single point, 55 runs: from 10 s (12 atoms, 4×4×4 k-mesh) to 32 s (24 atoms, 32 k-points) on 4 vCPUs (AMD EPYC), summing to 19 min.", "r²SCAN DFPT permittivity and Born charges with their ground state (12 atoms, 4×4×4 k-mesh, further k-points of its own for the field's response): 18 s on 4 vCPUs (Intel Xeon 6975P-C).", "phonopy, phonon spectrum and thermal properties from given force constants (12 atoms): 3 s on 4 vCPUs (AMD EPYC).", "phonopy, phonon density of states from given force constants (12 atoms): 2 s on 4 vCPUs (AMD EPYC).", "phonopy, phonon dispersion from given force constants (12 atoms): 2 s on 4 vCPUs (AMD EPYC).", "Together these used 79 vCPU-minutes."]}}